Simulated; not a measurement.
{"title": "A matched pair for the selective deposition of Ru: Ru(tmm)(CO)₃, with BuPO₃H₂ as the inhibitor, on Co(0001) and on SiO₂", "precursor": "Ru(tmm)(CO)₃ [tricarbonyl(trimethylenemethane)ruthenium]", "inhibitor": "BuPO₃H₂ [butylphosphonic acid]", "co-reactant": "H₂ [hydrogen]", "series": ["Selective deposition: Ru(tmm)(CO)₃ [tricarbonyl(trimethylenemethane)ruthenium], after BuPO₃H₂ [butylphosphonic acid], on two surfaces. The first is each member in turn, and the second is amorphous SiO₂ with 4.1 OH per nm²", "Selective deposition: Ru(tmm)(CO)₃ [tricarbonyl(trimethylenemethane)ruthenium], after each inhibitor, on two surfaces. The first is bare Co(0001), and the second is amorphous SiO₂ with 4.1 OH per nm²"], "method": "Plane-wave PAW DFT, on periodic slabs. Learned potentials quenched any glass and proposed the poses and paths, and r²SCAN+rVV10 refined the lowest, so it gives the structures, bond lengths and charges. The other functionals' energies are single points on those structures, with hybrids only where the slab has a gap. A lower pose or path may exist, and only a few sorts of first reaction were searched. On a layer those were up to three sorts at what is left of the surface, and one attack on the inhibitor.", "known_errors": "Such calculations failed our test of whether they predict a measured selectivity. A kinetic rule, which we fixed beforehand, turned their energies into a call of growth on one surface, on the other, or with no selectivity. It was right for 22 of 50 published cases (44%), where always saying “no selectivity” is right for 25. Of the 25 selective cases it got 6 and had 3 backwards, and it called 9 of the other 25 selective. Where all the functionals agreed it was right for 19 of 38. On 24 further cases it got 11, as does that same guess. This tests the slabs, the energies and that rule together, and says nothing of any one energy's accuracy. The simpler comparisons of rates that are given here weren't tested themselves, and neither they nor the methods' agreement should be read as a forecast of whether or where a film grows. Each surface is one small, ideal patch, which is taken to stay as it is. A rate is that of the most reactive site that was found, however scarce, so a face with few such sites can seem as reactive as one with many. Steps, grain boundaries, dirt, later reactions, the precursor's decomposition in the gas and the growth of nuclei are left out, so a ratio of first steps' rates isn't a film's selectivity. This method's transition states missed our check against measurements: r²SCAN+rVV10 put 18 of 19, mostly of small molecules on silicon and metals, lower against the gas than experiments do, and was off by 0.38 eV on average (76% of their mean size, or 3.7 decades in a rate at 250 °C), and rev-vdW-DF2 by 0.30 eV (59%). A second check judged r²SCAN+rVV10's mean errors by pass marks that we fixed beforehand. Its measurements are mostly of small molecules, and its desorptions mostly of weakly bound ones, near 200 K. The 55 free-energy barriers to desorption from metals were 22% off, mostly too high, which passes, but is no better than guessing one value for all (rev-vdW-DF2 was 30% off, mostly too low, and misses). Without Au and Ag r²SCAN+rVV10's error is 32%, which would miss. The 31 on bare oxides and graphite were 18% off, which passes (rev-vdW-DF2 was 29% off, and misses). The 20 prefactors of desorption were 1.5 decades off, mostly too high, which only just passes, but is no better than guessing one value for all. The 16 free-energy barriers to a first reaction on metals were 26% off, mostly too low, which misses (rev-vdW-DF2 was 26% off, mostly too low, and misses). The 14 free-energy barriers to a layer's decomposition on metals were 51% off, mostly too high, which misses, and is no better than guessing one value for all (rev-vdW-DF2 was 50% off, and misses). The worst was four times too high, in a perfect layer that left its fragments no free site, and 3 more layers gave no value. The 10 chances that a precursor reacts at a collision were 4.2 decades off, too high in 8, which misses, and is no better than guessing one value for all (rev-vdW-DF2 was 4.0 decades off, too high in 8, and misses). About half of those references are our estimates from the dose that saturates a face, whereas the calculation is for its best site. The 12 chances that H₂ or CH₄ reacts at a collision with a metal were 1.6 decades off, too high in 12, which passes (rev-vdW-DF2 was 1.0 decades off, too high in 10, and passes). The 43 full layers' densities were 27% off, which misses. On metals the outcome was right for 42 of 43 molecules that react on heating, and 18 of 27 that leave whole, which misses. Another 5 of its slowest cases hadn't ended. No rate was checked for a precursor of Mo, Ru or Hf, on a native oxide, or for any precursor on a layer. The SiO₂ slab isn't in its lowest form. The values here count from the slab as it was prepared, unless they say otherwise.", "definitions": "Energies are electronic ones, in eV, with no zero-point term. A binding energy, a top and a reaction energy count from the surface and the molecule apart, and are negative where they lie lower. A reaction's top is its highest saddle, or what stands in for one, and its products may lie higher still. Its barrier is that top above the whole molecule's bound state, as it's given. No barrier was searched between that state and the gas or a path's start, so the desorption barrier is taken as the binding's size. A reaction's values are those of the site where its path was followed, and its product may lie lower at another. A table of the fastest reaction's rates takes each method's own fastest at each temperature. But on a layer each reaction's way in from the gas was followed too, and gives the top where it's the harder step. A layer's loss counts from the intact layer, with any co-reactant apart. It's that of one of the better-held molecules, so a weaker one may go sooner, and the last ones later. A method that has no value for it is given r²SCAN+rVV10's in the fates. Those and the uptakes are a freshly dosed layer's, before any co-reactant. A star marks what is bound to the surface, and ·H a molecule or ligand that has taken up a hydrogen.", "rates": {"about": "Rates are by transition-state theory, from each named method's energies on r²SCAN+rVV10's structures, with a value for each temperature. The spread is the range of the methods' logarithms. rev-vdW-DF2 and optB88-vdW are close kin, so their agreement shows little. Gases are ideal, with their translation, rigid rotation, symmetry number and spin. Calculated vibrations are r²SCAN+rVV10's harmonic ones, of the whole molecule and of the surface's light atoms that it engages. A small imaginary one counts as real, and any under 50 cm⁻¹ is raised to that. Estimated vibrations come from a rule of ours, which turns a gas's rigid motions into soft vibrations and is fitted to calculated ones, so their prefactors are only typical ones. On 919 calculated states, most of them outside that fit, it misses the free energy's thermal part by 12% on average (about 13-fold in a rate at 280 °C), and by far more with bulky ligands, so it's shifted to match a like calculated state where there is one. For a bulky precursor that is bonded or reacting on an insulator's layer, that shift instead comes from fits of ours to how tightly its structure is held, made on about 4,000 calculated states. With each face left out in turn, they miss those states' thermal part by 5% on average (about threefold in a rate at 250 °C). They're less sure in the most crowded states, and at a top that is no saddle. On a conductor's layer the same fits are used, and are less sure, since they were made on insulators. They're corrected there by half of their mean miss on the clean face, for that precursor or else for others. Every site is taken to cover 0.2 nm², to match the calculated one, to ignore its neighbours and to trap each molecule that strikes it while it's empty. Desorption follows from that by detailed balance. “At once” marks a constant over kT/h, about 10¹³ s⁻¹, where this theory fails and no spread is given. A reaction's rate is how fast an unreacted site is converted for good, if that were its only reaction. A product can fall back until its by-product leaves, or until a further step uses it up, which is assumed to take a second. Only the time that a site spends unreacted is counted, so a rate can exceed that step's. A layer's group that leaves as a molecule counts as lost only once it's in the gas. An H atom that splits off an arriving molecule on a metal is assumed not to return. The rate includes the wait for a molecule, so it can't exceed the collisions, and methods that all reach that limit may still differ on the barrier. Tunnelling, other conformers and a weakly bound molecule's free gliding are left out, so the spread isn't the whole error. These are single steps on an ideal face, and not rates of growth.", "celsius": [150, 250, 350], "pressures_Pa": {"precursor": 10, "inhibitor": 100, "co-reactant": 100}}, "surfaces": {"Co(0001)": {"is": "bare Co(0001)", "work_function_eV": {"r²SCAN+rVV10": 5.11}}, "SiO₂": {"is": "amorphous SiO₂ with 4.1 OH per nm²", "note": "This is one patch of 1.5 nm² of one glass, whose sites differ from each other and from other patches'. It has strained small rings, and hollows about 5 Å deep.", "its_form_here": "These are the values of another form of the surface, 0.02 eV below the prepared one in r²SCAN+rVV10, to which it relaxed once a molecule was taken off.", "slab's_band_edges_from_the_vacuum_eV": {"r²SCAN+rVV10": {"highest_filled": -7.92, "lowest_empty": -1.73}, "HSE06-D3(BJ)": {"highest_filled": -8.86, "lowest_empty": -1.55}}}}, "precursor_on_the_clean_surfaces": {"Co(0001)": {"cell": "0.84 nm², 64 atoms before the gas, 3×3 k-points and 540 eV", "doubts": ["Some of these results are doubtful; see the notes after them."], "whole_molecule": {"held_by": "7 bonds between its C and the face's Co and 4 bonds between its Ru and the face's Co", "shortest_distances_Å": {"its C to the face's Co": 1.92, "its Ru to the face's Co": 2.51}, "its_most_stretched_bond": "Ru–C, by 59%", "bader_charge_of_the_bound_molecule_e": -1.23, "binding_energy_eV": {"r²SCAN+rVV10": -3.01, "rev-vdW-DF2": -2.68, "optB88-vdW": -2.54, "spread": "0.47 eV (16%)"}, "vibrations": "calculated", "desorption": {"log10_prefactor_per_second_at_250_C": 18.6, "log10_rate_constant_per_second": {"r²SCAN+rVV10": [-17.8, -10.9, -6.1], "rev-vdW-DF2": [-13.8, -7.6, -3.4], "optB88-vdW": [-12.2, -6.3, -2.3], "spread": [5.6, 4.6, 3.8]}}}, "fastest_reaction_by_r²SCAN+rVV10_at_250_C": {"equation": "Ru(tmm)(CO)₃ → C₇H₅O₃Ru* + H*, by C–H scission", "doubts": ["Some of these results are doubtful; see the notes after them."], "sort": "scission of one of its C–H bonds", "lengths_at_its_top_Å": {"C–H, parting": 1.73}, "bader_charge_of_the_gas's_atoms_at_its_end_e": -1.85, "reaction_energy_eV": {"r²SCAN+rVV10": -2.9, "rev-vdW-DF2": -2.62, "optB88-vdW": -2.41, "spread": "0.49 eV (17%)"}, "vibrations": "calculated and estimated", "log10_prefactor_per_second_at_250_C": 13.3, "notes_on_the_results": {"doubts": ["By r²SCAN+rVV10 at 250 °C its H could return within a second, so its rate holds only if that H is carried off."]}}, "other_reactions": [{"equation": "Ru(tmm)(CO)₃ → Ru(tmm)(CO)₂* + CO*", "r²SCAN+rVV10": {"reaction_energy_eV": -3.2}, "notes_on_the_results": {"doubts": ["At 250 °C its product mostly falls back."]}}], "notes_on_the_results": {"doubts": ["The bound molecule has a bond far longer than in the gas (Ru–C, by 59%), so it's only loosely called whole. Its binding, and the barriers that count from it, are those of a molecule that has already opened or partly come apart."]}}, "SiO₂": {"cell": "1.45 nm², 101 atoms before the gas, 1×1 k-points and 540 eV", "whole_molecule": {"held_by": "1 hydrogen bond between its O and the face's H", "shortest_distances_Å": {"its O to the face's H": 2.04}, "bader_charge_of_the_bound_molecule_e": 0.04, "binding_energy_eV": {"r²SCAN+rVV10": -0.86, "rev-vdW-DF2": -0.73, "optB88-vdW": -1.06, "HSE06-D3(BJ)": -0.93, "ωB97M-V": -0.89, "spread": "0.33 eV (38%)"}, "vibrations": "calculated", "desorption": {"log10_prefactor_per_second_at_250_C": 17.6, "log10_rate_constant_per_second": {"r²SCAN+rVV10": [8.8, 10.5, 11.6], "rev-vdW-DF2": [10.3, 11.7, 12.7], "optB88-vdW": [6.3, 8.5, 9.9], "HSE06-D3(BJ)": [7.9, 9.8, 11.0], "ωB97M-V": [8.4, 10.2, 11.4], "spread": [4.0, 3.2, 2.8]}}}, "fastest_reaction_by_r²SCAN+rVV10_at_250_C": {"equation": "O–H* + Ru(tmm)(CO)₃ → O–Ru(CO)₃(tmm·H)*", "doubts": ["Some of these results are doubtful; see the notes after them."], "sort": "addition of the face's O–H to its tmm ligand and its Ru", "lengths_at_its_top_Å": {"O–H, parting": 1.51, "H–C, forming": 1.3, "Ru–O, forming": 3.41}, "bader_charge_of_the_gas's_atoms_at_its_end_e": 0.73, "reaction_energy_eV": {"r²SCAN+rVV10": -1.23, "rev-vdW-DF2": -1.05, "optB88-vdW": -1.39, "HSE06-D3(BJ)": -1.19, "ωB97M-V": -1.33, "spread": "0.34 eV (28%)"}, "vibrations": "calculated", "log10_prefactor_per_second_at_250_C": 12.0, "notes_on_the_results": {"doubts": ["By r²SCAN+rVV10 at 250 °C its product mostly falls back, so its rate rests on the assumed further step, and would be higher if that is quicker.", "Its reaction energy is that of a lower form of the product, to which no way was calculated."]}}, "other_reactions": [{"equation": "Ru(tmm)(CO)₃ → Ru(tmm)(CO)₂* + CO", "doubts": ["Some of these results are doubtful; see the notes after them."], "r²SCAN+rVV10": {"reaction_energy_with_the_by_product_in_the_gas_eV": 0.93}, "notes_on_the_results": {"doubts": ["Its saddle is very loose, or another motion's."]}}]}}, "inhibitor_on_the_clean_surfaces": {"Co(0001)": {"cell": "1.47 nm², 112 atoms before the gas, 3×3 k-points and 540 eV", "whole_molecule": {"held_by": "3 bonds between its O and the face's Co", "shortest_distances_Å": {"its O to the face's Co": 2.13}, "its_most_stretched_bond": "P–O, by 4%", "bader_charge_of_the_bound_molecule_e": -0.06, "binding_energy_eV": {"r²SCAN+rVV10": -1.75, "rev-vdW-DF2": -1.25, "optB88-vdW": -1.36, "spread": "0.50 eV (29%)"}, "vibrations": "calculated", "desorption": {"log10_prefactor_per_second_at_250_C": 19.2, "log10_rate_constant_per_second": {"r²SCAN+rVV10": [-1.2, 2.7, 5.3], "rev-vdW-DF2": [4.8, 7.6, 9.4], "optB88-vdW": [3.5, 6.5, 8.5], "spread": [6.0, 4.9, 4.1]}}}, "fastest_reaction_by_r²SCAN+rVV10_at_250_C": {"equation": "BuPO₃H₂ → O₂P(OH)Bu* + H*, by O–H scission", "doubts": ["Some of these results are doubtful; see the notes after them."], "sort": "scission of its O–H bond", "lengths_at_its_top_Å": {"O–H, parting": 1.31}, "bader_charge_of_the_gas's_atoms_at_its_end_e": -1.08, "reaction_energy_eV": {"r²SCAN+rVV10": -2.53, "rev-vdW-DF2": -1.96, "optB88-vdW": -2.1, "spread": "0.57 eV (23%)"}, "vibrations": "calculated", "log10_prefactor_per_second_at_250_C": 13.2, "notes_on_the_results": {"doubts": ["Its reaction energy is that of a lower form of the product, to which no way was calculated."]}}, "other_reactions": [{"equation": "BuPO₃H₂ → C₄H₁₀O₃P* + H*, by C–H scission", "r²SCAN+rVV10": {"reaction_energy_eV": -1.42}}]}, "SiO₂": {"cell": "1.45 nm², 101 atoms before the gas, 1×1 k-points and 540 eV", "whole_molecule": {"held_by": "2 hydrogen bonds between its O and the face's H and 2 hydrogen bonds between its H and the face's O", "shortest_distances_Å": {"its O to the face's H": 1.61, "its H to the face's O": 1.77}, "bader_charge_of_the_bound_molecule_e": 0.02, "binding_energy_eV": {"r²SCAN+rVV10": -1.62, "rev-vdW-DF2": -1.52, "optB88-vdW": -1.73, "HSE06-D3(BJ)": -1.7, "ωB97M-V": -1.57, "spread": "0.21 eV (13%)"}, "vibrations": "calculated", "desorption": {"log10_prefactor_per_second_at_250_C": 20.7, "log10_rate_constant_per_second": {"r²SCAN+rVV10": [2.3, 5.8, 8.2], "rev-vdW-DF2": [3.5, 6.8, 9.0], "optB88-vdW": [1.0, 4.8, 7.3], "HSE06-D3(BJ)": [1.3, 5.0, 7.5], "ωB97M-V": [2.9, 6.3, 8.6], "spread": [2.5, 2.0, 1.7]}}}, "fastest_reaction_by_r²SCAN+rVV10_at_250_C": {"equation": "OH* + BuPO₃H₂ → O₂P(OH)Bu* + H₂O", "sort": "condensation of its O–H with the face's O–H group", "lengths_at_its_top_Å": {"O–H, parting": 1.57, "Si–O, parting": 2.0, "H–O, forming": 1.0, "Si–O, forming": 1.71}, "reaction_energy_with_the_by_product_in_the_gas_eV": {"r²SCAN+rVV10": -0.85, "rev-vdW-DF2": -0.8, "optB88-vdW": -0.96, "HSE06-D3(BJ)": -0.97, "ωB97M-V": -0.88, "spread": "0.17 eV (20%)"}, "the_same_with_the_product_settled_to_a_lower_form_which_the_rates_do_not_use_eV": {"r²SCAN+rVV10": -1.06, "rev-vdW-DF2": -1.01, "optB88-vdW": -1.19, "HSE06-D3(BJ)": -1.18, "ωB97M-V": -1.04, "spread": "0.18 eV (17%)"}, "desorption_barrier_of_the_by_product_eV": {"r²SCAN+rVV10": 0.46, "rev-vdW-DF2": 0.36, "optB88-vdW": 0.41, "HSE06-D3(BJ)": 0.38, "ωB97M-V": 0.41, "spread": "0.10 eV (22%)"}, "vibrations": "calculated", "log10_prefactor_per_second_at_250_C": 12.1}, "other_reactions": [{"equation": "BuPO₃H₂ → O₂P(OH)Bu* + H*, by O–H scission, opening one of the face's Si–O bonds", "doubts": ["Some of these results are doubtful; see the notes after them."], "r²SCAN+rVV10": {"reaction_energy_eV": -1.45}, "notes_on_the_results": {"doubts": ["At 250 °C its product mostly falls back.", "Its top has no imaginary vibration among the atoms that were moved, so it's very flat, or needs more of the face to move.", "Its reaction energy is that of a lower form of the product, to which no way was calculated."]}}]}}, "inhibitor_layers": {"Co(0001)": {"form": "a layer of PC₄H₁₀O₃ from BuPO₃H₂, held by O–Co bonds (BuPO₃H₂ → PC₄H₁₀O₃* + ½ H₂)", "molecules_in_the_cell": 8, "molecules_per_nm2": 5.4, "height_Å": 8.6, "bonds_to_the_face": {"O–Co": {"for_each_molecule": 2.5, "mean_Å": 2.06}}, "share_of_the_face_hidden_from_above": 1.0, "widest_opening_from_above_Å": 0.0, "widest_opening_with_one_missing_Å": 1.6, "energy_of_adding_the_first_eV": {"r²SCAN+rVV10": -2.06, "rev-vdW-DF2": -1.34, "optB88-vdW": -1.49, "spread": "0.72 eV (35%)"}, "loss_by_heat": {"equation": "C₄H₁₀O₃P* → C₄H₁₀O₂P* + O*", "doubts": ["An acid's layer on a metal may also decompose by C–H scission, which wasn't searched, and so may go far sooner than this.", "Some of these results are doubtful; see the notes after them."], "reaction_energy_eV": {"r²SCAN+rVV10": 1.33, "rev-vdW-DF2": 1.4, "optB88-vdW": 1.49, "spread": "0.16 eV (12%)"}, "vibrations": "calculated and estimated", "notes_on_the_results": {"doubts": ["By r²SCAN+rVV10 at 250 °C its product mostly falls back, so its rate of crossing is an upper limit on its decomposing by this path.", "In C₄H₁₀O₃P* → C₄H₁₀O₂P* + O* nothing was followed to the gas. Its products lie where the path ended, which may be far above their lowest places. So the molecule may decompose nearly as fast as it crosses that top."]}}, "loss_by_H₂": {"equation": "C₄H₁₀O₃P* + H₂ → BuPO₃H₂ + H*", "doubts": ["Some of these results are doubtful; see the notes after them."], "vibrations": "calculated", "notes_on_the_results": {"doubts": ["This is of H₂'s binding. No bound state of the whole molecule was found.", "The layer is crowded, in that its weakest molecule gains 0.4 eV less than a lone one in r²SCAN+rVV10. Any one molecule's loss can relieve that, so a fast loss may only thin the layer."]}}}, "SiO₂": {"form": "a layer of PC₄H₁₀O₃ from BuPO₃H₂, held by O–Si bonds, in place of some of the face's OH (BuPO₃H₂ + OH* → PC₄H₁₀O₃* + H₂O)", "molecules_in_the_cell": 5, "molecules_per_nm2": 3.4, "height_Å": 6.0, "bonds_to_the_face": {"O–Si": {"for_each_molecule": 1.0, "mean_Å": 1.62}}, "hydrogen_bonds": {"the face's O–H to its O": {"for_each_molecule": 0.2, "mean_Å": 1.59}, "its O–H to the face's O": {"for_each_molecule": 0.2, "mean_Å": 1.89}}, "share_of_the_face_hidden_from_above": 0.88, "widest_opening_from_above_Å": 2.2, "widest_opening_with_one_missing_Å": 2.9, "face's_protons_left_in_the_cell": {"O–H": 1}, "energy_of_adding_the_first_eV": {"r²SCAN+rVV10": -1.03, "rev-vdW-DF2": -1.0, "optB88-vdW": -1.17, "HSE06-D3(BJ)": -1.16, "ωB97M-V": -1.01, "spread": "0.17 eV (17%)"}, "loss_by_heat": {"equation": "C₄H₁₀O₃P* + H* → BuPO₃H₂", "doubts": ["Some of these results are doubtful; see the notes after them."], "note": "In r²SCAN+rVV10 its top is crossed far faster than this, and the rate is set by the escape of what leaves.", "reaction_energy_with_the_by_product_in_the_gas_eV": {"r²SCAN+rVV10": 3.76, "rev-vdW-DF2": 3.46, "optB88-vdW": 3.73, "HSE06-D3(BJ)": 3.72, "ωB97M-V": 3.72, "spread": "0.30 eV (8%)"}, "vibrations": "calculated", "notes_on_the_results": {"doubts": ["The layer is crowded, in that its weakest molecule gains 0.4 eV less than a lone one in r²SCAN+rVV10. Any one molecule's loss can relieve that, so a fast loss may only thin the layer.", "At the end of the path of C₄H₁₀O₃P* + H* → BuPO₃H₂, what should leave has given a proton away, and is still bonded to the face's Si. So that state isn't the equation's products, and no energy is given for those on the surface."]}}, "loss_by_H₂": {"equation": "C₄H₁₀O₃P* + H₂ → BuPO₃H₂ + H*", "doubts": ["Some of these results are doubtful; see the notes after them."], "vibrations": "calculated", "notes_on_the_results": {"doubts": ["The layer is crowded, in that its weakest molecule gains 0.4 eV less than a lone one in r²SCAN+rVV10. Any one molecule's loss can relieve that, so a fast loss may only thin the layer."]}}}}, "precursor_on_a_full_layer": {"Co(0001)": {"note": "These take the layer as given, though r²SCAN+rVV10 doesn't show it to stay at 350 °C.", "cell": "1.47 nm², with 256 atoms in the slab and its layer, 2×2 k-points and a cutoff of 540 eV", "whole_molecule": {"held_by": "no bond or hydrogen bond, going by distances", "shortest_distances_Å": {"its O to an inhibitor's H": 2.6}, "height_of_its_Ru_above_the_undisturbed_layer's_highest_heavy_atom_Å": 3.6, "bader_charge_of_the_bound_molecule_e": -0.01, "binding_energy_eV": {"r²SCAN+rVV10": -0.34, "rev-vdW-DF2": -0.28, "optB88-vdW": -0.45, "spread": "0.17 eV (50%)"}, "vibrations": "estimated", "desorption": {"log10_rate_constant_per_second": {"r²SCAN+rVV10": ["at once", "at once", "at once"], "rev-vdW-DF2": ["at once", "at once", "at once"], "optB88-vdW": ["at once", "at once", "at once"]}}}}, "SiO₂": {"cell": "1.45 nm², with 181 atoms in the slab and its layer, 1×1 k-points and a cutoff of 540 eV", "whole_molecule": {"held_by": "no bond or hydrogen bond, going by distances", "shortest_distances_Å": {"its H to an inhibitor's O": 2.42}, "height_of_its_Ru_above_the_undisturbed_layer's_highest_heavy_atom_Å": -0.8, "bader_charge_of_the_bound_molecule_e": -0.01, "binding_energy_eV": {"r²SCAN+rVV10": -0.77, "rev-vdW-DF2": -0.65, "optB88-vdW": -0.97, "HSE06-D3(BJ)": -0.75, "ωB97M-V": -0.83, "spread": "0.32 eV (42%)"}, "vibrations": "estimated", "desorption": {"log10_prefactor_per_second_at_250_C": 17.6, "log10_rate_constant_per_second": {"r²SCAN+rVV10": [11.0, 12.3, "at once"], "rev-vdW-DF2": [12.4, "at once", "at once"], "optB88-vdW": [8.6, 10.3, 11.5], "HSE06-D3(BJ)": [11.2, 12.5, "at once"], "ωB97M-V": [10.3, 11.7, 12.6], "spread": [3.8, null, null]}}}, "fastest_reaction_by_r²SCAN+rVV10_at_250_C": {"equation": "[C₄H₁₀O₃P]* + Ru(tmm)(CO)₃ → [C₄H₁₀O₃P]Ru(tmm)(CO)₂* + CO, where the inhibitor's group is in square brackets", "doubts": ["Some of these results are doubtful; see the notes after them."], "sort": "an attack at a lone pair of the inhibitor's O", "lengths_at_its_top_Å": {"Ru–C, parting": 2.68, "Ru–O, forming": 2.78}, "reaction_energy_with_the_by_product_in_the_gas_eV": {"r²SCAN+rVV10": 0.86, "rev-vdW-DF2": 1.02, "optB88-vdW": 0.65, "HSE06-D3(BJ)": 0.88, "ωB97M-V": 0.49, "spread": "0.53 eV (62%)"}, "desorption_barrier_of_the_by_product_eV": {"r²SCAN+rVV10": 0.28, "rev-vdW-DF2": 0.23, "optB88-vdW": 0.37, "HSE06-D3(BJ)": 0.29, "ωB97M-V": 0.31, "spread": "0.14 eV (50%)"}, "vibrations": "estimated", "log10_prefactor_per_second_at_250_C": 12.7, "notes_on_the_results": {"doubts": ["Its saddle wasn't followed down to the reactants and the products."]}}}}, "precursor_on_a_layer_with_one_molecule_missing": {"Co(0001)": {"note": "These take the layer as given, though r²SCAN+rVV10 doesn't show it to stay at 350 °C.", "cell": "1.47 nm², with 238 atoms in the slab and its layer, 2×2 k-points and a cutoff of 540 eV", "whole_molecule": {"held_by": "no bond or hydrogen bond, going by distances", "shortest_distances_Å": {"its H to an inhibitor's H": 2.22}, "height_of_its_Ru_above_the_undisturbed_layer's_highest_heavy_atom_Å": 1.8, "bader_charge_of_the_bound_molecule_e": -0.01, "binding_energy_eV": {"r²SCAN+rVV10": -0.55, "rev-vdW-DF2": -0.59, "optB88-vdW": -0.86, "spread": "0.31 eV (56%)"}, "vibrations": "estimated", "desorption": {"log10_rate_constant_per_second": {"r²SCAN+rVV10": [12.3, "at once", "at once"], "rev-vdW-DF2": [11.9, 13.0, "at once"], "optB88-vdW": [8.6, 10.3, 11.5], "spread": [3.7, null, null]}}}, "fastest_reaction_by_r²SCAN+rVV10_at_250_C": {"equation": "Ru(tmm)(CO)₃ → C₇H₅O₃Ru* + H*, by C–H scission", "doubts": ["Some of these results are doubtful; see the notes after them."], "sort": "scission of one of its C–H bonds", "lengths_at_its_top_Å": {"C–H, parting": 1.76}, "reaction_energy_eV": {"r²SCAN+rVV10": 1.45, "rev-vdW-DF2": 1.78, "optB88-vdW": 1.62, "spread": "0.33 eV (23%)"}, "vibrations": "estimated", "log10_prefactor_per_second_at_250_C": 11.0, "notes_on_the_results": {"doubts": ["By r²SCAN+rVV10 at 250 °C its H could return within a second, so its rate holds only if that H is carried off.", "Its saddle wasn't followed down to the reactants and the products.", "The search moved inhibitors by up to 2.3 Å across the face, and the energies include that. No barrier to those moves was calculated, so the layer may block more than this shows."]}}, "other_reactions": [{"equation": "[C₄H₁₀O₃P]* + Ru(tmm)(CO)₃ → [C₄H₁₀O₃P]Ru(tmm)(CO)₂* + CO, where the inhibitor's group is in square brackets, and the product has changes beyond this equation (1 CO bonded to the Ru by one O alone)", "doubts": ["Some of these results are doubtful; see the notes after them."], "r²SCAN+rVV10": {"reaction_energy_with_the_by_product_in_the_gas_eV": 2.71}, "notes_on_the_results": {"doubts": ["Its saddle wasn't followed down to the reactants and the products.", "Other bonds changed too, or an inhibitor was pushed up, and the energies include that."]}}]}, "SiO₂": {"cell": "1.45 nm², with 165 atoms in the slab and its layer, 1×1 k-points and a cutoff of 540 eV", "not_searched": ["The products of loss of its CO to the gas didn't keep their bonds as DFT relaxed them."], "whole_molecule": {"held_by": "no bond or hydrogen bond, going by distances", "shortest_distances_Å": {"its O to an inhibitor's H": 2.55}, "height_of_its_Ru_above_the_undisturbed_layer's_highest_heavy_atom_Å": -2.1, "bader_charge_of_the_bound_molecule_e": 0.0, "binding_energy_eV": {"r²SCAN+rVV10": -0.7, "rev-vdW-DF2": -0.6, "optB88-vdW": -0.95, "HSE06-D3(BJ)": -0.71, "ωB97M-V": -0.81, "spread": "0.35 eV (50%)"}, "vibrations": "estimated", "desorption": {"log10_prefactor_per_second_at_250_C": 17.6, "log10_rate_constant_per_second": {"r²SCAN+rVV10": [10.5, 11.9, 12.8], "rev-vdW-DF2": [11.7, 12.9, "at once"], "optB88-vdW": [7.6, 9.5, 10.8], "HSE06-D3(BJ)": [10.4, 11.8, 12.7], "ωB97M-V": [9.2, 10.8, 11.9], "spread": [4.1, 3.4, null]}}}, "fastest_reaction_by_r²SCAN+rVV10_at_250_C": {"equation": "[C₄H₁₀O₃P]* + Ru(tmm)(CO)₃ → [C₄H₁₀O₃P]Ru(tmm)(CO)₂* + CO, where the inhibitor's group is in square brackets", "doubts": ["Some of these results are doubtful; see the notes after them."], "sort": "an attack at a lone pair of the inhibitor's O", "lengths_at_its_top_Å": {"Ru–C, parting": 2.69, "Ru–O, forming": 2.71}, "reaction_energy_with_the_by_product_in_the_gas_eV": {"r²SCAN+rVV10": 0.84, "rev-vdW-DF2": 0.89, "optB88-vdW": 0.55, "HSE06-D3(BJ)": 0.76, "ωB97M-V": 0.49, "spread": "0.40 eV (48%)"}, "desorption_barrier_of_the_by_product_eV": {"r²SCAN+rVV10": 0.23, "rev-vdW-DF2": 0.21, "optB88-vdW": 0.29, "HSE06-D3(BJ)": 0.24, "ωB97M-V": 0.25, "spread": "0.08 eV (35%)"}, "vibrations": "estimated", "log10_prefactor_per_second_at_250_C": 13.1, "notes_on_the_results": {"doubts": ["Its saddle wasn't followed down to the reactants and the products."]}}, "other_reactions": [{"equation": "O–H* + Ru(tmm)(CO)₃ → O–Ru(CO)₃(tmm·H)*", "r²SCAN+rVV10": {"reaction_energy_eV": 0.03}, "notes_on_the_results": {"doubts": ["At 250 °C its product mostly falls back."]}}]}}, "comparison": {"about": "These are calculated steps on ideal slabs, and no forecast of whether or where a film grows, even where the methods agree. A rule that we built on such steps called 22 of 50 published cases of selective deposition rightly (44%), where always saying “no selectivity” gets 25. What follows comes from the same states as the rates above. The precursor's uptake is how often an empty site gains it for at least a second. Where the bound molecule stays that long, every collision is assumed to count, less any that a calculated saddle before that state turns back. Otherwise it's the collisions times the chance of its likeliest reaction that leaves its central atom there. It has a range where a product can fall back or carry that atom off, or where the whole molecule, if it ignored its neighbours, would fill most sites but leaves within a second, as the further step that uses that state up takes a second or no time. Where r²SCAN+rVV10 has a by-product leave within that second, its calculated exit is the further step, and gives no range. By our own criterion the inhibitor stays where a lone molecule takes the layer's form within 100 s at 100 Pa, and then can't return to the gas within a second. A form that loses an H to a metal, or an acidic one to a bare metallic nitride's N or a metal's adsorbed O (whose hop to the metal is assumed), stays instead unless it's over 0.2 eV uphill in free energy, with that H adsorbed or gone as H₂ at 0.1 Pa, and always where we lack the H's energy. The layer is then taken to be complete, unless heat removes one of its molecules, or takes one over the top of a scission on a metal (other than a β hydrogen's), within a second, which may only thin it, and the precursor then has no rate. Nor has it where a form that wouldn't last crosses such a top, or loses one of two fragments other than H, sooner than it returns to the gas. Otherwise, where no form stays the surface is taken to be clean, though a few molecules may still break there, and where only another form does, whose layer wasn't calculated, the precursor has no rate. A layer is full by our own cut-off on what a further molecule gains, and a missing molecule's site is as it was before the inhibitor came. Further bonds, cross-links and reactions of a molecule's leftover ligands are left out, and only a few sorts of loss were searched. A form that has given off a by-product is assumed not to return, though on a hydroxylated oxide it might, by taking a neighbouring OH's proton.", "the_inhibitor's_fate": {"Co(0001)": {"note": "These leave out a possible way of decomposing, which wasn't searched.", "r²SCAN+rVV10": ["stays", "stays", "may decompose"], "rev-vdW-DF2": ["stays", "stays", "may decompose"], "optB88-vdW": ["stays", "stays", "may decompose"]}, "SiO₂": {"r²SCAN+rVV10": ["stays", "stays", "stays"], "rev-vdW-DF2": ["stays", "stays", "stays"], "optB88-vdW": ["stays", "stays", "stays"], "HSE06-D3(BJ)": ["stays", "stays", "stays"], "ωB97M-V": ["stays", "stays", "stays"]}}, "log10_of_the_precursor's_uptake_on_Co(0001)_over_that_on_SiO₂": {"without the inhibitor": {"r²SCAN+rVV10": [7.6, 8.0, "7.0 to 9.6"], "rev-vdW-DF2": [8.5, "7.9 to 9.6", "7.5 to 11.0"], "optB88-vdW": [4.5, "4.7 to 6.4", "4.8 to 8.3"], "spread": [4.0, 3.3, 2.7]}}, "at_250_C": {"the inhibitor": "By r²SCAN+rVV10, on Co(0001) the inhibitor stays, and on SiO₂ it stays. On Co(0001) heat breaks up a better-held molecule of the layer in very roughly 10^2 s (C₄H₁₀O₃P* → C₄H₁₀O₂P* + O*, +1.3 eV), though its fragments lie so high, where its path ended, that they would nearly always rejoin. What that leaves can differ from the calculated gap. On Co(0001) the layer may decompose far sooner than calculated, by a scission that wasn't searched.", "without the inhibitor": "By r²SCAN+rVV10, on Co(0001) the precursor binds by 3.0 eV and stays, and is assumed to be taken up at every collision, which is an upper limit, as any barrier on its way in is left out. On Co(0001) its bound state already has a bond far longer than in the gas, and so is partly reacted. On SiO₂ the precursor is taken up by reacting (O–H* + Ru(tmm)(CO)₃ → O–Ru(CO)₃(tmm·H)*), at about 10^-4 s⁻¹. Its calculated uptake is at least tenfold faster on Co(0001) by all 3 methods."}}, "run_times": {"about": "Measured hours of all the calculations that this pair draws on, most of which other records share. A card is a GPU.", "programs": ["dft", "dft", "PET-MAD-S 1.6.0", "PET-OMat-S 1.0.0", "simple-dftd3 1.7"], "r²SCAN+rVV10": {"core_hours": 6032.41}, "rev-vdW-DF2": {"core_hours": 340.34}, "optB88-vdW": {"core_hours": 325.75}, "HSE06-D3(BJ)": {"core_hours": 3.78, "card_hours": 0.29}, "ωB97M-V": {"core_hours": 8.09, "card_hours": 0.62}, "searches, and other runs": {"core_hours": 1850.78, "card_hours": 0.34}}}